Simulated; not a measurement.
{"formula": "Ca2YAg", "space_group": "P4mm", "property": "relaxed structure and formation energy", "method": {"name": "r²SCAN", "program": "dft", "known_error": "On alloys and other crystals with few anions or none in our tests, it missed measured formation enthalpies by 0.05 eV per atom and volumes by 1.5% on average. Its competing phases and elements may have used any of our builds. Put on one zero, their energies agreed within 0.13 meV per atom in nine of ten, but about one magnetic run in fifty ended in another state."}, "notes": ["A learned potential took the relaxation's first steps, and DFT finished it. No distortion of lower symmetry was looked for, except any that an order of spins or orbitals brings, so the crystal may be unstable against one.", "The hull is built from a list of measured and predicted phases of these elements, in the same method. Most of those were relaxed by a learned potential and then loosely by DFT, which in a few left the potential's cell as it was.", "In our tests the cohesive energies of 22 transition metals missed by 0.4 eV per atom on average, and a compound carries its elements' errors in proportion.", "The states at the Fermi level are averaged over about 0.1 eV.", "A label such as Ca1 counts that element's sites, in the structure's order.", "The formation energy is relative to fcc Ca, hcp Y (ferromagnetic in r²SCAN, unlike the real metal; the moments lower that metal by about 40 meV per Y atom) and fcc Ag.", "Our list of phases has no other structure of this formula, so none was compared.", "r²SCAN can give a metal moments that are too large, or that the real one lacks, and can choose the wrong order."], "caution": "Some of these results are doubtful; see the notes after them.", "values": {"formation_energy_eV_per_atom": -0.118, "energy_above_hull_meV_per_atom": 56, "cohesive_energy_eV_per_atom": 2.91, "band_gap_eV": 0.0, "states_at_fermi_level_per_eV_per_atom": 0.6, "unenhanced_sommerfeld_coefficient_mJ_per_K2_per_mol_of_atoms": 1.4, "density_g_per_cm3": 3.54, "volume_Å3_per_atom": 32.48, "magnetic_order": "ferromagnetic", "kind_of_order_is_decided_in_this_method": false, "net_moment_μB_per_formula_unit": 0.63, "dimensions_of_bonding": 3, "is_polar": true, "nearest_neighbours_Å": {"Y–Ag": 3.06, "Ca–Ag": 3.25, "Ca–Ca": 3.7}, "neighbours": {"Ca1": "4 Ag at 3.25 Å, 1 Y at 3.53 Å and 8 Ca (4 at 3.70 and 4 at 4.09 Å)", "Ca2": "8 Ca (4 at 3.70 and 4 at 4.09 Å) and 4 Y at 3.86 Å", "Y": "4 Ag at 3.06 Å, 5 Ca (1 at 3.53 and 4 at 3.86 Å) and 4 Y at 3.70 Å", "Ag": "4 Y at 3.06 Å and 4 Ca at 3.25 Å"}, "shortest_distances_of_other_pairs_Å": {"Ag–Ag": 3.7}, "lowest_mixture_of_other_formulas": [{"formula": "Ca3Ag", "space_group": "Pnma", "share_of_atoms": 0.667, "formation_energy_eV_per_atom": -0.178, "structure_is_by_analogy": true}, {"formula": "Y2Ag", "space_group": "Pnma", "share_of_atoms": 0.25, "formation_energy_eV_per_atom": -0.221, "structure_is_by_analogy": true}, {"formula": "Y", "share_of_atoms": 0.083}], "energy_above_that_mixture_meV_per_atom": 56}, "structure": {"cell": {"a": 3.698, "c": 9.501}, "sites": [["Ca", "1a", 0, 0, 0], ["Ca", "1b", 0.5, 0.5, 0.3304], ["Y", "1a", 0, 0, 0.6286], ["Ag", "1b", 0.5, 0.5, 0.796]], "relaxed_in": "r²SCAN", "before_relaxation": {"source": "a calculated one from the Alexandria database", "space_group": "P4mm", "cell": {"a": 3.693, "c": 9.487}, "sites": [["Ca", "1a", 0, 0, 0], ["Ca", "1b", 0.5, 0.5, 0.3257], ["Y", "1a", 0, 0, 0.6209], ["Ag", "1b", 0.5, 0.5, 0.7943]]}}, "notes_on_the_results": {"notes": ["The magnetic order is undecided, since a rougher run with opposed spins, which are slight within the atomic spheres, ended near or below parallel spins and wasn't followed up."]}, "run_times": {"relaxation_and_ground_state": ["The learned potential PET-MAD, first guess at the structure, which DFT may not use (4 atoms): 10 s on 4 vCPUs (Intel Xeon).", "r²SCAN single point, 8 runs: from 8 s (4 atoms, 256 k-points, light settings) to 68 s (8 atoms, 128 k-points, spin-polarised, light settings) on 4 vCPUs (AMD EPYC), summing to 3.5 min.", "r²SCAN relaxation, 2 runs (4 atoms, 294 k-points, 5 steps): 14 s and 36 s (spin-polarised) on 4 vCPUs (AMD EPYC).", "r²SCAN relaxation, 2 runs (4 atoms, 1,620 k-points, 4 steps): 16 s and 60 s (spin-polarised) on 16 vCPUs (AMD EPYC).", "r²SCAN single point with band energies (4 atoms, 1,620 k-points, bands at 164 k-points, spin-polarised): 23 s on 16 vCPUs (AMD EPYC).", "Together these used 45 vCPU-minutes."]}}